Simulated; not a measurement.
{"property": "capture of carriers at a defect's level", "host": "α-quartz SiO₂", "formula": "SiO2", "space_group": "P3_221", "defect": "C on a site of Si next to Sn on a site of Si", "symbol": "C_Si–Sn_Si", "level": "(+1/0)", "method": "Every value is calculated by DFT, and not measured, in our plane-wave PAW DFT code. Each is under its method's name: the screened hybrid HSE06; DD-r²SCAN, which is r²SCAN with a share of 1/ε∞ = 0.417 of unscreened exact exchange; the middle-range hybrid HISS; or plain r²SCAN, whose gap is too narrow. The cell has 144 sites, on r²SCAN's lattice, with one mean-value k-point and smooth cutoffs centred on 510 eV (HSE06 and HISS) and 540 eV (DD-r²SCAN and r²SCAN). Each charge's start came from a search of many sites, shapes and spins in r²SCAN and HSE06, on an earlier build. HSE06 relaxed those starts. To find two states that a downhill path joins, one charge's structure is then given the other charge and relaxed. Each method relaxed both states at those spins, and followed each along the line through the minima, with closed shells kept unpolarised. Lower electronic states were searched for at both minima's structures, and not at the other points. The points take a looser SCF tolerance than the default, which moved a test's energy by under 0.2 meV. Where the carrier leaves its orbital on the defect, the difference of the two curves is extended as a straight line. Levels have Kumagai and Oba's correction (Phys. Rev. B 89, 195205), and count from that method's own band edges. The ions beyond the cell are added, as a second vibration that a point charge displaces, to the relaxation energies, Huang–Rhys factors, light, barriers and cross-sections. Cross-sections follow Alkauskas, Yan and Van de Walle (Phys. Rev. B 90, 075202), on each method's anharmonic curves. All take HSE06's electron–phonon coupling with the bands within 26 meV of the edge, uncorrected for the cell's charge, and a point charge's Sommerfeld factor at HSE06's harmonic mean mass. That analysis is by our own code. There is no spin–orbit coupling, dispersion term, vibrational entropy or narrowing of the gap by vibrations.", "lab_check": {"result": "This kind missed most of the marks that were set before it was compared with measurements. Only its levels passed. The figures are HSE06's, mostly for Si, Ge and GaN, and no gate oxide or silicon nitride was checked.", "levels": "Passed in HSE06 and DD-r²SCAN, and missed in the other two. 55 of 57 were found, and missed by 0.13 eV on average (10% of the gap), and by up to 0.67. DD-r²SCAN's missed by 0.13, HISS's by 0.18 and r²SCAN's by 0.28. Differences within a host missed by 0.14 eV, which is 90% of their mean size, though those over 0.2 eV had the right sign in 93% of pairs. The only three in oxides (Ga₂O₃ and ZnO) were all about 0.4 eV too shallow (34 to 71% of their depth). HSE06's gaps of GaN and AlN are 8% too narrow, and the other hybrids' 5 to 16% too wide. Oxides' gaps may be further off.", "relaxation_energies": "Missed. 20 were too large by 0.17 eV on average (53% of the measured mean), as an offset and not a factor, and the other hybrids' were larger still. In GaN about 0.07 eV of that comes from how the measured ones are defined. Changes within a host were good to 28%, and those over 0.1 eV had the right sign in 96% of pairs. Ten phonon energies were 37% too low, largely as they leave out the ions beyond the cell.", "light": "Missed. All 16 energies were too low, by 0.45 eV on average (17%; DD-r²SCAN's missed by 12% and HISS's by 11%) and by up to 1.3 in ZnO, though changes over 0.2 eV within a host all had the right sign. Ten widths in GaN were within 11% on average, but their order was unreliable.", "cross_sections": "Missed badly. 30 of 44 got a value. The 16 that release under three times their relaxation energy were off by a median factor of 10, and by up to 10⁵. The other 14 were off by a median factor of about 6,000, and by up to 10¹⁰ or more, nearly all too low, as were all 7 at attractive centres.", "barriers": "Missed. The cross-sections' own had a value for only 11, which missed by 0.02 eV on average, or as much as their size. Of the 16 classical barriers on the curves, 8 were under 0.1 eV, and the rest were 0.12 to 2.3 eV. So a high barrier or a small cross-section here doesn't show that the real capture is slow."}, "known_error": "A random sample, of 69 levels of 25 defects, was repeated in HSE06 in a cell about twice as large, at one k-point. In gaps over 2 eV the levels moved by 0.3% of the gap on average, the relaxation energies by 1.5% of their mean and the barriers by 5% of theirs. In narrower gaps those were 1.3%, 7% and 27%, the last mostly in a few cases. Cross-sections typically moved under twofold, but at worst by over 10⁵ (in Ge). By the later, fuller set of those repeats, about one in nine distances between the minima, and one in seven Huang–Rhys factors, moved by 10% or more. Searching 26 crossings in all coordinates changed their barriers by about 20% of their mean, and lowered 5 by over 0.1 eV. In a small cell, VASP's HSE06 repeated 172 sums of the two relaxation energies to 0.3% of their mean in the wider gaps, and to 0.5% in the narrower. In one more it ended in another electronic state, and was 55% higher. A barrier that rests on an extended curve is rough. Searching 61 defects again, with three times the random moves, found a lower state at 7 of their 183 stable charges (4%).", "definitions": "Q is the mass-weighted distance along the straight line from the higher charge's minimum (x = 0) to the lower's (x = 1). A charge's relaxation energy is its energy at the other's structure above its own minimum. Its phonon energy is from the cell's curvature along Q about that minimum, and its Huang–Rhys factor counts the phonons in its relaxation. A barrier on the curves is the least classical energy at which the two states meet, with the carrier at its band's edge. Tunnelling or a crossing off the line can make a real activation energy far lower, and a repulsive centre's field adds to it. Marcus's is (released − λ)²/4λ, for the mean relaxation energy λ, where the two are within twofold. A capture is inverted if it releases more than the final charge's relaxation energy. Light's energies are vertical ones, between the level and that band's edge. They're given where they lie in the gap and both charges keep the carrier on the defect, and don't show that it glows. A width is at half height, for a Gaussian. It takes one vibration along the line for all those in the cell, and so is narrower than they would give wherever soft and stiff ones both take part. A cross-section is for direct capture by many phonons alone, into one final structure, and is the coefficient over √(3kT/m), with the density-of-states mass. It leaves out capture through excited or hydrogen-like states, other vibrations, Auger capture and light, so a real one can be far larger. The carrier is taken to be in its band, though many oxides trap holes by themselves. A host's atom between the sites, with an empty site beside it, has sometimes just swung aside by about 1 Å, with its bonds whole. A small v is a vacancy.", "notes_with_values_in_HSE06_unless_they_name_another_method": ["Some of these results are doubtful; see the notes after them."], "band_gap_eV": {"HSE06": 7.82, "DD-r²SCAN": 10.58, "HISS": 8.97, "r²SCAN": 6.61}, "level_above_valence_band_eV": {"HSE06": 1.59, "DD-r²SCAN": 3.51, "HISS": 2.32, "r²SCAN": 0.65}, "distance_between_the_minima_u½Å": {"HSE06": 12.07, "DD-r²SCAN": 12.65, "HISS": 12.51, "r²SCAN": 11.76}, "longest_move_of_an_atom_Å": {"HSE06": 0.77, "DD-r²SCAN": 0.79, "HISS": 0.78, "r²SCAN": 0.75}, "part_of_each_relaxation_energy_from_ions_beyond_the_cell_eV": 0.33, "states": [{"charge": 1, "net_spin_μB": 1, "structure_in_HSE06": "One C lies 0.76 Å from a 4-fold site of Si, with 3 O at 1.26 to 1.29 Å. One Sn lies on a 4-fold site of Si, with 4 O at 1.88 to 2.00 Å. Those two atoms are 3.14 Å apart.", "relaxation_is_a_rough_one_from_an_extended_curve_in": "HSE06 and r²SCAN", "relaxation_energy_eV": {"HSE06": 2.32, "DD-r²SCAN": 2.83, "HISS": 2.54, "r²SCAN": 1.72}, "phonon_energy_meV": {"HSE06": 13, "DD-r²SCAN": 13, "HISS": 13, "r²SCAN": 13}, "Huang_Rhys_factor": {"HSE06": 160.0, "DD-r²SCAN": 190.0, "HISS": 170.0, "r²SCAN": 110.0}}, {"charge": 0, "net_spin_μB": 0, "structure_in_HSE06": "One C lies 0.93 Å from a 4-fold site of Si, with 3 O at 1.26 to 1.29 Å. One Sn lies 0.85 Å from a 4-fold site of Si, with 5 O at 1.91 to 2.17 Å. Those two atoms are 2.91 Å apart.", "relaxation_energy_eV": {"HSE06": 2.03, "DD-r²SCAN": 2.11, "HISS": 2.11, "r²SCAN": 1.97}, "phonon_energy_meV": {"HSE06": 21, "DD-r²SCAN": 22, "HISS": 22, "r²SCAN": 21}, "Huang_Rhys_factor": {"HSE06": 82.0, "DD-r²SCAN": 84.0, "HISS": 84.0, "r²SCAN": 81.0}}], "electron_capture": {"reaction": "C_Si–Sn_Si(+1) + e⁻ → C_Si–Sn_Si(0)", "centre": "attractive", "energy_released_eV": {"HSE06": 6.23, "DD-r²SCAN": 7.07, "HISS": 6.66, "r²SCAN": 5.96}, "barrier_on_the_curves_eV": {"HSE06": "over 2.5", "DD-r²SCAN": "over 2.5", "HISS": "over 2.5", "r²SCAN": "over 2.5"}, "Marcus's_barrier_eV": {"HSE06": 1.89, "DD-r²SCAN": 2.14, "HISS": 2.02, "r²SCAN": 2.29}, "emitted_light_eV": {"HSE06": 4.21, "DD-r²SCAN": 4.96, "HISS": 4.55, "r²SCAN": 3.99}, "its_width_at_0_K_eV": {"HSE06": 0.52, "DD-r²SCAN": 0.52, "HISS": 0.52, "r²SCAN": 0.52}, "absorbed_light_that_frees_the_carrier_eV": {"DD-r²SCAN": 9.9}, "doubts_on_the_cross_section": "In HSE06 the capture releases over three times its relaxation energy, where one vibration gives far too little, and other routes usually take over. An attractive centre often captures much faster through its hydrogen-like states.", "direct_multiphonon_cross_section_at_300_K_cm²": {"HSE06": "under 1e-24", "DD-r²SCAN": "under 1e-24", "HISS": "under 1e-24", "r²SCAN": "under 1e-24"}, "in_HSE06": {"coupling_eV_per_u½Å": 0.012, "coupling_taken_at": "C_Si–Sn_Si(+1)", "Sommerfeld_factor_at_300_K": 25.0}}, "hole_capture": {"reaction": "C_Si–Sn_Si(0) + h⁺ → C_Si–Sn_Si(+1)", "centre": "neutral", "energy_released_eV": {"HSE06": 1.59, "DD-r²SCAN": 3.51, "HISS": 2.32, "r²SCAN": 0.65}, "barrier_rests_on_an_extended_curve_in": "HSE06, DD-r²SCAN, HISS and r²SCAN", "barrier_on_the_curves_eV": {"DD-r²SCAN": 0.08, "HISS": 0.03}, "Marcus's_barrier_eV": {"HSE06": 0.04, "DD-r²SCAN": 0.11, "HISS": 0.0, "r²SCAN": 0.2}, "emitted_light_eV": {"DD-r²SCAN": 0.68}, "absorbed_light_that_frees_the_carrier_eV": {"HSE06": 3.62, "DD-r²SCAN": 5.62, "HISS": 4.43, "r²SCAN": 2.62}, "doubts_on_the_cross_section": "A value over 1.0e-14 cm² passes what s-wave scattering allows at 300 K, so it only shows that the capture is very fast.", "direct_multiphonon_cross_section_at_300_K_cm²": {"HSE06": 6.4e-15, "DD-r²SCAN": 2.3e-14, "HISS": 9.4e-14, "r²SCAN": 4.2e-18}, "its_range_among_the_hybrids_in_decades": 1.2, "in_HSE06": {"coupling_eV_per_u½Å": 0.018, "coupling_taken_at": "C_Si–Sn_Si(+1)", "Sommerfeld_factor_at_300_K": 1.0, "coefficient_at_300_K_cm³_per_s": 3.7e-08, "cross_section_cm²": {"150 K": 1.6e-15, "450 K": 1.1e-14}, "its_activation_energy_near_300_K_eV": 0.04}}, "agreement_between_methods": {"the_level_lies": {"in the gap's lower half": "HSE06, DD-r²SCAN, HISS and r²SCAN"}, "the_lower_barrier_on_the_curves_is": {"the hole's": "HSE06, DD-r²SCAN, HISS and r²SCAN"}, "the_electron's_capture_is": {"inverted": "HSE06, DD-r²SCAN, HISS and r²SCAN"}, "the_hole's_capture_is": {"not inverted": "HSE06, HISS and r²SCAN", "inverted": "DD-r²SCAN"}, "range_of_λ_among_the_hybrids_as_percent_of_its_mean": 13}, "atoms_in_HSE06": {"orbital_that_takes_the_carrier": "By Löwdin's projections at x = 0.43 and one k-point, which can make like atoms differ, it has 86% on O7 (mostly p) and 6% on O11 (mostly p), and 1% on the half of the atoms that is furthest from the defect.", "bonds_and_near_distances_that_change_most_Å_from_+1_to_0": ["O7–Sn1 3.415 → 2.165", "O5–Sn1 1.886 → 2.003", "O9–Si1 1.607 → 1.665", "Si1–O7 1.663 → 1.620", "O12–Si1 1.598 → 1.635", "O4–Sn1 1.883 → 1.914"], "columns": "atom | place at x = 0, in Å from the defect's middle | move to x = 1, in Å | moments at x = 0 and 1, in μB | Bader charges likewise", "nearest_atoms": ["C1 | 0.73 -0.74 1.18 | 0.00 -0.13 0.24 | 0.00 0.00 | 2.50 2.48", "Sn1 | -0.73 0.74 -1.18 | 0.50 -0.58 0.05 | 0.00 0.00 | 2.65 2.69", "O1 | 0.31 0.19 0.43 | -0.05 -0.04 0.40 | 0.00 0.00 | -1.30 -1.28", "O2 | 1.99 -0.85 1.32 | 0.00 -0.19 0.13 | 0.00 0.00 | -1.41 -1.43", "O3 | -0.05 -1.52 1.83 | 0.00 -0.16 0.20 | 0.00 0.00 | -1.40 -1.40", "O4 | -1.84 -0.65 -1.80 | 0.05 0.04 -0.12 | 0.00 0.00 | -1.45 -1.48", "O5 | -1.82 2.14 -0.54 | 0.49 -0.40 -0.04 | 0.00 0.00 | -1.47 -1.53", "O6 | 0.47 1.32 -2.52 | 0.27 -0.11 0.12 | 0.00 0.00 | -1.46 -1.49", "O7 | 0.80 -2.30 -0.82 | -0.06 0.53 -0.13 | 0.87 0.00 | -0.87 -1.54", "O8 | -0.25 3.34 1.22 | -0.04 -0.02 0.04 | 0.00 0.00 | -1.68 -1.68", "Si1 | 1.81 -3.52 -1.31 | -0.23 0.41 0.01 | 0.04 0.00 | 3.33 3.33", "O9 | 2.69 -4.05 -0.08 | -0.23 0.22 -0.02 | 0.01 0.00 | -1.67 -1.67", "O10 | -2.74 2.77 1.80 | -0.02 -0.28 -0.26 | 0.00 0.00 | -1.68 -1.68", "O11 | 2.73 -2.80 -2.42 | -0.04 0.04 -0.04 | 0.05 0.00 | -1.65 -1.67", "O12 | 0.89 -4.68 -1.91 | -0.23 0.35 0.00 | 0.01 0.00 | -1.67 -1.67"]}, "curves_in_HSE06": {"columns": "x | Q in u½Å | the cell's energy in eV above its own minimum, of C_Si–Sn_Si(+1) | of C_Si–Sn_Si(0). Brackets mark a point that the curve leaves out, as one charge's electrons are changing their state there or before it, and a dash one that wasn't obtained.", "points": ["-0.80 | -9.67 | 2.614 | 5.912", "-0.61 | -7.35 | 1.420 | 4.419", "-0.42 | -5.07 | 0.628 | 3.272", "-0.23 | -2.80 | 0.177 | 2.427", "0.00 | 0.00 | 0.000 | 1.693", "0.14 | 1.73 | 0.055 | 1.359", "0.29 | 3.45 | 0.205 | 1.075", "0.43 | 5.18 | 0.429 | 0.814", "0.57 | 6.90 | 0.718 | 0.560", "0.71 | 8.62 | 1.069 | 0.313", "0.86 | 10.35 | (1.443) | 0.101", "1.00 | 12.07 | (1.600) | 0.000", "1.18 | 14.25 | (1.810) | 0.321", "1.24 | 14.93 | (2.066) | 0.630", "1.32 | 15.98 | (2.814) | 1.466", "1.40 | 16.87 | (3.955) | 2.686"]}, "host_crystal": {"primitive_cell_Å": ["4.9192 0.0000 0.0000", "-2.4596 4.2602 0.0000", "0.0000 0.0000 5.4160"], "supercell_matrix": [[-2, 1, 0], [-2, -3, 0], [2, 1, 2]], "nearest_image_Å": 13, "means_over_directions_in_r²SCAN": {"optical_permittivity": 2.4, "static_permittivity": 4.5, "mean_longitudinal_optical_phonon_meV": 124}, "masses_of_one_band_and_valley_in_HSE06": {"electron": {"density_of_states": 0.49, "harmonic_mean": 0.49}, "hole": {"density_of_states": 4.2, "harmonic_mean": 3.0}}}, "notes_on_the_results": {"notes_with_values_in_HSE06_unless_they_name_another_method": ["This C_Si–Sn_Si(0) lies 0.75 eV above the lowest that was found at that charge, and so is metastable. The level between the two charges' lowest states is at 0.84 eV from the valence band's edge.", "In HSE06 and HISS the carrier changes its orbital on the defect between the minima. The curves keep to one orbital, so barriers beyond that change are less sure.", "In HSE06, DD-r²SCAN, HISS and r²SCAN an atom moves by over 0.6 Å, so one straight vibration describes the change only roughly.", "A level that involves a strongly relaxed state can depend on the cell. "]}, "run_times": ["HSE06 relaxation and search for lower electronic states in our DFT code, 4 runs (144 atoms): 17 to 33 s each on one H100.", "HSE06 in our DFT code: both charges' relaxations, the points of both curves, and the searches for lower electronic states (144 atoms): 214 s on one H100.", "HSE06 relaxation of the perfect supercell, and band edges in the primitive cell, in our DFT code (144 atoms): 15 s on one H200.", "HSE06 electron–phonon couplings with the band edges in our DFT code (144 atoms): 119 s on one H100.", "DD-r²SCAN in our DFT code: both charges' relaxations, the points of both curves, and the searches for lower electronic states (144 atoms): 286 s on one H100.", "DD-r²SCAN relaxation of the perfect supercell, and band edges in the primitive cell, in our DFT code (144 atoms): 14 s on one H200.", "HISS in our DFT code: both charges' relaxations, the points of both curves, and the searches for lower electronic states (144 atoms): 291 s on one H100.", "HISS relaxation of the perfect supercell, and band edges in the primitive cell, in our DFT code (144 atoms): 24 s on one H200.", "r²SCAN in our DFT code: both charges' relaxations, the points of both curves, and the searches for lower electronic states (144 atoms): 811 s on 32 vCPUs (AMD EPYC 9755).", "r²SCAN relaxation of the perfect supercell, and band edges in the primitive cell, in our DFT code (144 atoms): 10 s on 32 vCPUs (AMD EPYC)."]}